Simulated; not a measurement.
{"formula": "NiO2", "space_group": "R-3m", "property": "relaxed structure and formation energy", "method": {"name": "r²SCAN+U+rVV10 (U = 2.4 eV on Ni)", "program": "our DFT code", "known_error": "On oxides and halides with a U in our tests, it missed measured formation enthalpies by 0.03 eV per atom and volumes by 2% on average. Its competing phases and elements may have used any of our builds. Put on one zero, their energies agreed within 0.13 meV per atom in nine of ten, but about one magnetic run in fifty ended in another state."}, "notes": ["A learned potential took the relaxation's first steps, and DFT finished it. No distortion of lower symmetry was looked for, except any that an order of spins or orbitals brings, so the crystal may be unstable against one.", "The hull is built from a list of measured and predicted phases of these elements, in the same method. Most of those were relaxed by a learned potential and then loosely by DFT, which in a few left the potential's cell as it was.", "The energies of the metals with a U, and of O₂, F₂ and Cl₂, each have a shift that is fitted to measured formation enthalpies.", "The formation energy is relative to Ni's fitted energy and O₂'s fitted energy.", "In a compound of low-spin Fe, Co or Ni without moments, the gap in r²SCAN+U+rVV10 can be too wide as well as too narrow."], "structure": {"cell": {"a": 2.769, "c": 13.164}, "sites": [["Ni", "3a", 0, 0, 0], ["O", "6c", 0, 0, 0.2616]], "relaxed_in": "r²SCAN+U+rVV10 (U = 2.4 eV on Ni)", "before_relaxation": {"source": "a calculated one from the Alexandria database", "space_group": "R-3m", "cell": {"a": 2.799, "c": 14.171}, "sites": [["Ni", "3a", 0, 0, 0], ["O", "6c", 0, 0, 0.2662]]}}, "values": {"formation_energy_eV_per_atom": -0.669, "energy_above_hull_meV_per_atom": 156, "band_gap_eV": 1.56, "gap_is_direct": false, "least_direct_gap_eV": 1.8, "density_g_per_cm3": 5.17, "volume_Å3_per_atom": 9.71, "magnetic_order": "none", "dimensions_of_bonding": 2, "is_polar": false, "nearest_neighbours_Å": {"Ni–O": 1.86}, "neighbours": {"Ni": "6 O at 1.86 Å [NiO₆ octahedron, angles 84 to 96°]", "O": "3 Ni at 1.86 Å"}, "shortest_distances_of_other_pairs_Å": {"Ni–Ni": 2.77}, "lowest_mixture_of_other_formulas": [{"formula": "Ni7O8", "space_group": "Fm-3m", "share_of_atoms": 0.714, "formation_energy_eV_per_atom": -1.155, "structure_is_from": "our own calculations"}, {"formula": "O2", "share_of_atoms": 0.286}], "energy_above_that_mixture_meV_per_atom": 156}, "repeats": [{"of": "relaxation and ground state", "report": ["VASP relaxed NiO₂ again in r²SCAN+U+rVV10, from our DFT code's structure but with its own starting spins, with VASP's own PAW files. Our DFT code's values are in brackets.", "It has space group R-3m, with a = 2.768 Å (2.769 Å), c = 13.160 Å (13.164 Å).", "Formation energy: −0.698 eV per atom (−0.669).", "Volume: 9.70 Å³ per atom (9.71).", "Gap: 1.60 eV (1.56).", "VASP's U acts within its atomic spheres, on other orbitals than our DFT code's, so the codes differ more than they would without a U. VASP's fitted energies for Ni and O were matched to our DFT code's results, so the formation energies agree partly by construction."], "run_times": {"this_calculation": ["The learned potential PET-OMat, finite-difference Hessian to precondition DFT's relaxation, 2 runs (3 atoms): 9 to 10 s each on 4 vCPUs (AMD EPYC)."]}}], "notes_on_the_results": {"notes": ["Through its 6 O, Ni shares edges with 6 Ni.", "The strongest bonds, judged by their lengths, form layers, and the shortest contact between those is O–O at 2.97 Å.", "Another structure of this formula, one from the Materials Project in space group P-3m1, is level with the crystal, and has nearly the same volume.", "The relaxed crystal is itself among the listed phases.", "No moments survive from a start with parallel spins.", "Occupations of the d shells' natural orbitals, out of 1 for each spin, with U = 2.4 eV on Ni: Ni, 0.99 × 3, 0.54 × 2 in both spins.", "The band gap is indirect, from a point near k = (0.1, 0.1, 0) to a point near k = (0.28, 0, 0.95). The least direct gap lies at a point near k = (0.25, 0, 0.77). Here k is in the reciprocal axes of the conventional cell."]}, "run_times": {"relaxation_and_ground_state": ["The learned potential PET-OMat, first guess at the structure, which DFT may not use (3 atoms): 8 s on 4 vCPUs (Intel Xeon).", "Our DFT code, r²SCAN+U+rVV10 single point, 2 runs (3 atoms, 256 k-points, spin-polarised): 6 s each on 4 vCPUs (AMD EPYC).", "Our DFT code, r²SCAN+U+rVV10 relaxation, 3 runs (3 atoms): from 4 s (320 k-points, 2 steps) to 9 s (256 k-points, 8 steps) on 4 vCPUs (AMD EPYC), summing to 18 s.", "Our DFT code, r²SCAN+U+rVV10 single point with band energies, 3 runs (3 atoms, 1,323 k-points): from 5 s (bands at 51 k-points) to 7 s (bands at 215 k-points) on 4 vCPUs (AMD EPYC), summing to 17 s.", "Together these used 3.7 vCPU-minutes."]}}